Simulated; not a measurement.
{"fragment": "Ni(iPr-amd)2", "formula": "NiC16H34N4", "covered_by": "CH3*, 4 in the cell, or 2.4 a nm²", "abbreviations": {"iPr-amd": "N,N'-diisopropylacetamidinate, C8H17N2"}, "face": "NiAl(110)", "about": "Part of a network of reactions for the thermal atomic layer deposition of NiAl on itself. The slab was cut from the crystal at rev-vdW-DF2's lattice (a = 2.881 Å), and is 6.2 Å thick, with its lowest 50% of atoms held and Al and Ni outermost. In rev-vdW-DF2 it had the lowest surface energy of 8 endings of 5 low-index faces that aren't polar, each in its smallest cell, at chemical potentials midway between those of the film's equilibria with its two neighbouring solids. In rev-vdW-DF2's tests of this slab with Cl, CO and an adatom, a finer k-mesh than the energies' moved an energy of adsorption by up to 0.02 eV (1.2%), a wider cell (where the site was the same) by 0.01 eV (1.1%), and more held layers by 0.04 eV (2.9%), where the percentages are of those energies' mean size.", "method": "Plane-wave PAW DFT in our DFT code. rev-vdW-DF2 made the structures and vibrations, from starts that learned potentials proposed, and r²SCAN+rVV10, optB88-vdW and RPBE are single points on those structures. optB88-vdW is close kin to rev-vdW-DF2, so their agreement shows little. RPBE has no dispersion, so it binds large fragments too weakly, to the slab and to each other. A star marks what is adsorbed. Energies are electronic, with no zero-point energy unless they say so. PET-MAD ran with D3 dispersion. The slab is Al56Ni56, with its lowest 56 atoms held, in a cell of 1.64 nm² by 27.5 Å, with a dipole correction. Its k-mesh is 2×2 shifted for structures and 3×3 for energies, which are extrapolated from a Gaussian smearing of 0.2 eV. Each energy had a search for lower electronic states. rev-vdW-DF2's also tested for a magnet, and the other methods have spin only where it found one. In a bond or a structure the slab's atoms are marked (s) and the layer's (l), and z is from the slab's highest atom under the layer alone. Atoms count as bonded within 1.22 times the sum of their covalent radii plus 0.1 Å, and hollows of different stacking aren't told apart. Wavenumbers are with the slab held still, so by the reduced mass the stretch of a bond to one of its atoms is too low, by up to about half where that atom is much the lighter. The layer is held still too, so the stretch of a heavy atom's bond to one of its light atoms can be several times too low. The layer's copies are spectators, and whatever the equation names is added to them. Every structure has that same count, which stay whole on the slab but are arranged anew, and its energy is taken against the layer alone, as its own search arranged it, which needn't be the lowest way. What is added can squeeze the spectators into the rest of a small cell, which can cost more than on a wide face at this coverage. Only a metal atom that is added, bare or in a complex, may bond to spectators, and not if one of its ligands is their like. Any other bond to one counts as another species, and so as another step. Whether such a layer would form, or last at a process's temperature, isn't tested here.", "the_layer_alone_in_rev-vdW-DF2": {"copies_by_their_bonds": {"C to 1 Al": 2, "C to 1 Al and 1 Ni": 2}}, "known_errors": ["Against 9 binding energies of H, O and small molecules on Ru, Rh and Ir, derived from measurements, the mean absolute error was 0.33 eV (29% of the mean size) in rev-vdW-DF2, 0.49 (43%) in r²SCAN+rVV10, 0.33 (29%) in optB88-vdW and 0.29 (25%) in RPBE. In rev-vdW-DF2, all of them were too strong. RPBE's error is mostly that of NH₃ and two alkanes, which it binds too weakly or not at all. In rev-vdW-DF2, 7 differences between them of over 0.2 eV (0.61 on average) were 25% off, and 100% had the right sign. So rev-vdW-DF2 missed our pass mark (0.2 eV and 25%, with differences under 50% off and 85% right in sign). Trends between faces are barely tested. No measured case had a halogen, a precursor or a large ligand, or was on Mo or a compound.", "In all 26 whole reactions that were checked against tabulated enthalpies (of metal halides, carbonyls and RuO₄), all four methods put the way from the gaseous precursor to the film too far uphill, by a mean 1.6 to 1.9 eV a molecule (47% to 57% of the mean size). Their spread doesn't show this error, and how it's shared among the steps is unknown.", "That check is of clean faces. Among spectators only two values were checked, water's binding among O on Ru and CO's barrier to burning among O on Rh (with 0.44 of a layer, against the measured 0.5), and the mean absolute error was 0.18 eV (20% of the mean size) in rev-vdW-DF2, 0.33 (37%) in r²SCAN+rVV10, 0.18 (21%) in optB88-vdW and 0.27 (30%) in RPBE. These are too few for a pass.", "A lower arrangement may exist. A fragment that is no step's reactant has seldom had such a start.", "Of 161 random states and tops on covered faces, a search twice as long from another seed found one lower by over 0.1 eV for 29 (18%), by 1.12 eV at most, and only a higher one for 25. It found one for 1 of the 2 that had none.", "In 14 random cases with no spin in the narrower cells, VASP's r²SCAN+rVV10 gave the saddles' heights over their two ends within 0.008 eV of this program's on average (1.0% of their mean size), and 0.04 eV at worst."], "search": "The learned potential PET-MAD relaxed 56 starts, and then 32 changes to the lowest. The starts brought the free molecule down onto the layer or into a hole in it, or took its poses from the clean face, so a lower form may lie behind a barrier. One more had DFT's state on the clean face, held while the spectators settled. Another learned potential relaxed the lowest again. DFT relaxed 9 of the proposed structures. The given state is from one that was taken from the path of a step.", "reaction": "Ni(iPr-amd)2(g) → Ni(iPr-amd)2*", "its_energy_eV": {"covered": {"rev-vdW-DF2": -2.44, "r²SCAN+rVV10": -2.56, "optB88-vdW": -2.72, "RPBE": 1.13, "range": "3.85 eV, 174% of their mean size (0.28 eV without RPBE)", "signs": "differ, but only by RPBE's"}, "clean": {"rev-vdW-DF2": -2.07, "r²SCAN+rVV10": -2.23, "optB88-vdW": -2.36, "RPBE": 1.0}}, "rise_from_the_clean_face_eV": {"rev-vdW-DF2": -0.36, "r²SCAN+rVV10": -0.33, "optB88-vdW": -0.36, "RPBE": 0.14, "range": "0.50 eV, 168% of their mean size (0.03 eV without RPBE)", "signs": "differ, but only by RPBE's"}, "in_rev-vdW-DF2": {"bonded": "Ni to 1 Al and 2 Ni; N to 1 Al (×2)", "bonded_on_the_clean_face": "Ni to 2 Al and 2 Ni; N to 1 Al (×2)", "bonds_to_the_slab_Å": {"Ni1–Al(s)": [2.29], "Ni1–Ni(s)": [2.51, 2.58], "N7–Al(s)": [1.95], "N45–Al(s)": [1.95]}, "own_bonds_Å": {"C2–C6": 1.51, "C6–N7": 1.36, "N7–C8": 1.48, "C8–C10": 1.53, "C8–C14": 1.53, "Ni1–N18": 1.99, "C6–N18": 1.32, "N18–C19": 1.48, "C19–C21": 1.53, "C19–C25": 1.53, "C29–C33": 1.52, "Ni1–N34": 2.02, "C33–N34": 1.32, "N34–C35": 1.49, "C35–C37": 1.54, "C35–C41": 1.54, "C33–N45": 1.36, "N45–C46": 1.48, "C46–C48": 1.53, "C46–C52": 1.53}, "bader_charge_e": -1.54, "bader_charges_e": {"Ni1": 0.02, "C2": 0.01, "C6": 1.0, "N7": -1.34, "C8": 0.32, "C10": 0.02, "C14": 0.01, "N18": -1.09, "C19": 0.35, "C21": 0.01, "C25": 0.0, "C29": 0.01, "C33": 1.0, "N34": -1.09, "C35": 0.32, "C37": 0.02, "C41": 0.01, "N45": -1.34, "C46": 0.32, "C48": 0.01, "C52": 0.02}, "work_function_eV": {"the_layer_alone": 4.51, "with_it": 3.4}, "to_the_nearest_spectators_Å": ["H54–H(l) 2.03", "H17–H(l) 2.16", "H49–H(l) 2.30"], "structure_Å": "Ni1 0.00 0.00 1.65; C2 2.69 2.07 4.39; H3 3.24 2.97 4.08; H4 1.90 2.37 5.08; H5 3.39 1.43 4.95; C6 2.17 1.34 3.17; N7 3.07 0.78 2.32; C8 4.46 0.45 2.73; H9 4.92 0.12 1.76; C10 4.57 -0.78 3.62; H11 4.11 -1.65 3.13; H12 5.64 -1.01 3.79; H13 4.10 -0.64 4.61; C14 5.36 1.59 3.19; H15 6.41 1.31 2.98; H16 5.30 1.81 4.27; H17 5.15 2.52 2.65; N18 0.87 1.26 2.91; C19 -0.09 2.03 3.74; H20 0.18 1.92 4.80; C21 -0.07 3.52 3.40; H22 -0.69 4.09 4.13; H23 -0.50 3.70 2.40; H24 0.94 3.94 3.41; C25 -1.50 1.46 3.61; H26 -1.82 1.44 2.55; H27 -1.56 0.43 3.99; H28 -2.21 2.09 4.17; C29 -1.23 -3.20 4.39; H30 -0.36 -3.14 5.04; H31 -1.38 -4.25 4.11; H32 -2.10 -2.89 4.98; C33 -1.11 -2.34 3.14; N34 -0.06 -1.58 2.90; C35 1.19 -1.71 3.70; H36 1.89 -1.06 3.17; C37 1.09 -1.15 5.13; H38 2.08 -0.81 5.46; H39 0.75 -1.89 5.87; H40 0.41 -0.29 5.17; C41 1.84 -3.10 3.65; H42 2.15 -3.34 2.62; H43 1.20 -3.92 4.01; H44 2.75 -3.09 4.27; N45 -2.13 -2.42 2.24; C46 -3.53 -2.55 2.70; H47 -4.11 -2.36 1.76; C48 -4.00 -3.93 3.17; H49 -5.11 -3.93 3.21; H50 -3.63 -4.20 4.17; H51 -3.70 -4.72 2.46; C52 -3.96 -1.44 3.65; H53 -5.06 -1.41 3.72; H54 -3.62 -0.46 3.29; H55 -3.58 -1.57 4.68; Al(s) 0.66 -1.14 -0.23; Ni(s) 0.58 1.43 -0.33; Ni(s) -1.64 -0.12 -0.35; Al(s) 2.82 0.58 0.40; Al(s) -1.85 -2.43 0.31; H(l) -4.33 0.93 1.98; H(l) 7.16 3.29 2.50; H(l) -6.89 -3.95 1.76"}, "notes": ["Ni(iPr-amd)2* is bound differently on the clean face (Ni to 2 Al and 2 Ni; N to 1 Al (×2)), so the two faces' values are of unlike states."], "run_times": ["a search for a fragment's layers with the learned potential PET-MAD (208 atoms): 7,229 s on 16 vCPUs (AMD EPYC).", "anneals by molecular dynamics, and relaxations with a learned potential, and not DFT (128 atoms): 159 s on one shared H100.", "relaxations with a learned potential, and not DFT, 2 runs (128 to 183 atoms): 1 to 5 s each on one shared H100.", "rev-vdW-DF2 relaxation of a slab in our DFT code, 14 runs (128 to 183 atoms): 137 to 2,114 s each on 16 vCPUs (AMD EPYC, Intel Xeon).", "rev-vdW-DF2 single point on a slab in our DFT code, with a search for lower electronic states, 3 runs (128 atoms): 50 to 479 s each on 16 vCPUs (AMD EPYC).", "a search for a fragment's poses with the learned potential PET-MAD (167 atoms): 935 s on 16 vCPUs (AMD EPYC).", "a search for a fragment's poses among spectators with the learned potential PET-MAD (183 atoms): 959 s on 16 vCPUs (AMD EPYC).", "a search for spectators' places around a held fragment with the learned potential PET-MAD (183 atoms): 182 s on 16 vCPUs (Intel Xeon).", "r²SCAN+rVV10 single point on a slab in our DFT code, with a search for lower electronic states, 2 runs (128 to 183 atoms): 491 to 806 s each on 16 vCPUs (Intel Xeon).", "optB88-vdW single point on a slab in our DFT code, with a search for lower electronic states, 2 runs (128 to 183 atoms): 102 to 180 s each on 16 vCPUs (AMD EPYC, Intel Xeon).", "RPBE single point on a slab in our DFT code, with a search for lower electronic states, 2 runs (128 to 183 atoms): 131 to 132 s each on 16 vCPUs (Intel Xeon).", "a run of our DFT code that needed more memory (183 atoms): 618 s on 16 vCPUs (AMD EPYC).", "rev-vdW-DF2 single point on a slab in our DFT code, with a search for lower electronic states (183 atoms): 2,262 s on 32 vCPUs (Intel Xeon).", "rev-vdW-DF2 force constants of an adsorbate by finite differences in our DFT code, 10 runs (183 atoms): 1,041 to 2,299 s each on 16 vCPUs (AMD EPYC, Intel Xeon)."]}